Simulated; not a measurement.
{"formula": "MgZr5Ni6", "space_group": "Immm", "property": "relaxed structure and formation energy", "method": {"name": "r²SCAN", "program": "dft", "known_error": "On alloys and other crystals with few anions or none in our tests, it missed measured formation enthalpies by 0.05 eV per atom and volumes by 1.5% on average. Its competing phases and elements may have used any of our builds. Put on one zero, their energies agreed within 0.13 meV per atom in nine of ten, but about one magnetic run in fifty ended in another state."}, "notes": ["A learned potential took the relaxation's first steps, and DFT finished it. No distortion of lower symmetry was looked for, except any that an order of spins or orbitals brings, so the crystal may be unstable against one.", "The hull is built from a list of measured and predicted phases of these elements, in the same method. Most of those were relaxed by a learned potential and then loosely by DFT, which in a few left the potential's cell as it was.", "In our tests the cohesive energies of 22 transition metals missed by 0.4 eV per atom on average, and a compound carries its elements' errors in proportion.", "The states at the Fermi level are averaged over about 0.1 eV.", "A label such as Zr1 counts that element's sites, in the structure's order.", "The formation energy is relative to hcp Mg, ω-Zr (lower in r²SCAN than its usual form) and ferromagnetic fcc Ni.", "Our list of phases has no other structure of this formula, so none was compared."], "values": {"formation_energy_eV_per_atom": -0.334, "energy_above_hull_meV_per_atom": 86, "cohesive_energy_eV_per_atom": 5.17, "band_gap_eV": 0.0, "states_at_fermi_level_per_eV_per_atom": 0.8, "unenhanced_sommerfeld_coefficient_mJ_per_K2_per_mol_of_atoms": 1.88, "density_g_per_cm3": 7.12, "volume_Å3_per_atom": 16.18, "magnetic_order": "none", "dimensions_of_bonding": 3, "is_polar": false, "nearest_neighbours_Å": {"Zr–Ni": 2.64, "Mg–Ni": 2.9}, "neighbours": {"Mg": "8 Ni (4 at 2.90 and 4 at 3.03 Å) and 6 Zr (4 at 3.04 and 2 at 3.20 Å)", "Zr1": "8 Ni (4 at 2.64 and 4 at 2.85 Å), 2 Mg at 3.20 Å and 4 Zr at 3.23 Å", "Zr2": "8 Ni (2 at 2.64 and 6 at 2.68 Å) and 6 Zr (2 at 3.21, 2 at 3.23 and 2 at 3.28 Å)", "Zr3": "8 Ni (2 at 2.65, 2 at 2.74 and 4 at 2.89 Å), 2 Mg at 3.04 Å and 4 Zr (2 at 3.21 and 2 at 3.28 Å)", "Ni1": "6 Zr (2 at 2.64, 2 at 2.68 and 2 at 2.74 Å), 1 Ni at 2.74 Å and 2 Mg at 2.90 Å", "Ni2": "7 Zr at 2.64 to 2.89 Å, 3 Ni (1 at 2.87 and 2 at 2.91 Å) and 1 Mg at 3.03 Å"}, "lowest_mixture_of_other_formulas": [{"formula": "ZrNi", "space_group": "Cmcm", "share_of_atoms": 0.556, "formation_energy_eV_per_atom": -0.456, "structure_is_from": "the Materials Project"}, {"formula": "MgZr2Ni2", "space_group": "P4/mbm", "share_of_atoms": 0.278, "formation_energy_eV_per_atom": -0.37, "structure_is_from": "OQMD"}, {"formula": "MgZrNi4", "space_group": "F-43m", "share_of_atoms": 0.167, "formation_energy_eV_per_atom": -0.383, "structure_is_by_analogy": true}], "energy_above_that_mixture_meV_per_atom": 86}, "structure": {"cell": {"a": 4.509, "b": 6.397, "c": 13.463}, "sites": [["Mg", "2a", 0, 0, 0], ["Zr", "2d", 0.5, 0, 0.5], ["Zr", "4i", 0, 0, 0.3286], ["Zr", "4j", 0.5, 0, 0.1518], ["Ni", "4h", 0, 0.2142, 0.5], ["Ni", "8l", 0, 0.2755, 0.183]], "relaxed_in": "r²SCAN", "before_relaxation": {"source": "a calculated one from the Alexandria database", "space_group": "Immm", "cell": {"a": 4.538, "b": 6.447, "c": 13.567}, "sites": [["Mg", "2a", 0, 0, 0], ["Zr", "2d", 0.5, 0, 0.5], ["Zr", "4i", 0, 0, 0.3288], ["Zr", "4j", 0.5, 0, 0.1526], ["Ni", "4h", 0, 0.2167, 0.5], ["Ni", "8l", 0, 0.2734, 0.1817]]}}, "notes_on_the_results": {"notes": ["No lower state came from starting with parallel or opposed spins."]}, "run_times": {"relaxation_and_ground_state": ["The learned potential PET-OMat, first guess at the structure, which DFT may not use (12 atoms): 12 s on 4 vCPUs (AMD EPYC).", "r²SCAN single point, 8 runs (12 atoms): from 8 s (160 k-points, light settings) to 42 s (160 k-points, spin-polarised, light settings) on 4 vCPUs, summing to 2.7 min.", "r²SCAN single point, 4 runs: from 11 s (12 atoms, 160 k-points, spin-polarised, light settings) to 47 s (24 atoms, 96 k-points, spin-polarised, light settings) on 16 vCPUs, summing to 88 s.", "r²SCAN relaxation, 2 runs (12 atoms): 19 s (192 k-points, 5 steps) and 29 s (480 k-points, 4 steps) on 16 vCPUs (Intel Xeon).", "r²SCAN single point with band energies (12 atoms, 240 k-points, bands at 220 k-points): 20 s on 16 vCPUs (Intel Xeon).", "Together these used 53 vCPU-minutes."]}}